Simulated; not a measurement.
{"formula": "Ba8InSn2", "space_group": "C2/m", "property": "orbital make-up of the electronic states", "method": {"name": "r²SCAN, with Löwdin's projections of the states", "program": "our DFT code", "known_error": "In our tests on 61 crystals, our DFT code and VASP agreed within 0.05 eV on a centre and 1 point on a share nine times in ten, but another choice of orbitals often changes a share by 10 to 60% of itself, and typically moves a centre by 0.1 eV, or by 0.3 for an early metal's d and 0.7 for a metal's p."}, "notes": ["Our DFT code projects the states on free atoms' orbitals, made orthogonal by Löwdin's method, and our own script averages over energy, so counts and shares are approximate.", "A shell's centre is the mean energy of the middle 80% of its filled states, over all its element's atoms, and its marks are the means around their 10% and 90% points. Its count includes its share of the bonds, so a formally empty shell has one too.", "Energies are from the Fermi level, and states are counted down to −17 eV. A shell may have gaps between its marks, so its centre is a mean and needn't be a level. Weight in a distant band can pull a mark far out, and the centre too.", "Densities of states are of both spins, and are converged to about 5%, except beside narrow peaks and in dips. Those at the Fermi level are averaged over about 0.1 eV, so beside a steep edge they take in its tail.", "The rest of the states lies in shells that aren't named, such as most elements' outer s, or in no orbital, as between the atoms. Most metals' empty p shells aren't projected on, so their neighbours' counts and shares take in part of that weight.", "The empty d shell of Ba is projected on for the shares, and not for the counts.", "The d shell of Ba is wide enough to take in part of the neighbours' states, so its weight at the Fermi level can be too high.", "These states are calculated without spin–orbit coupling, which would split Ba 5p, In 5p and Sn 5p."], "caution": "The crystal's structure or ground state is in some doubt; see the notes after the results.", "values": {"filled_shells": {"Ba 5p": {"electrons_per_atom": 6.0, "centre_eV": -14.7, "lower_mark_eV": -15.0, "upper_mark_eV": -14.4}, "In 5s": {"electrons_per_atom": 1.7, "centre_eV": -5.05, "lower_mark_eV": -5.4, "upper_mark_eV": -4.0}, "In 5p": {"electrons_per_atom": 3.5, "centre_eV": -0.95, "lower_mark_eV": -3.1, "upper_mark_eV": -0.4}, "Sn 5s": {"electrons_per_atom": 1.7, "centre_eV": -6.83, "lower_mark_eV": -7.0, "upper_mark_eV": -6.5}, "Sn 5p": {"electrons_per_atom": 4.3, "centre_eV": -1.5, "lower_mark_eV": -2.1, "upper_mark_eV": -0.9}}, "states_at_the_fermi_level_per_eV_per_atom": 0.32, "mean_states_per_eV_per_atom_in_ranges_from_the_fermi_level": {"−1.5 to 0 eV": 0.83, "−0.3 to 0 eV": 0.32, "0 to 0.3 eV": 0.75, "0 to 1.5 eV": 1.33}, "shares_at_the_fermi_level_percent": {"Ba 5d": 75, "In 5p": 6, "Sn 5p": 3, "Sn 5s": 1, "the rest": 15}, "states_at_the_fermi_level_per_eV_per_atom_of_its_element": {"Ba 5d": 0.33, "In 5s": 0.012, "In 5p": 0.22, "Sn 5s": 0.015, "Sn 5p": 0.059}}, "structure": {"cell": {"a": 21.767, "b": 5.974, "c": 8.241, "beta": 104.16}, "sites": [["Ba", "4i", 0.0936, 0, 0.4446], ["Ba", "4i", 0.1629, 0, 0.9537], ["Ba", "4i", 0.2931, 0, 0.6923], ["Ba", "4i", 0.4671, 0, 0.2065], ["In", "2a", 0, 0, 0], ["Sn", "4i", 0.307, 0, 0.2802]], "relaxed_in": "r²SCAN", "starting_structure": "a calculated one from the Alexandria database"}, "ground_state": {"method": "r²SCAN", "program": "our DFT code", "energy_above_hull_meV_per_atom": 38, "magnetic_order": "antiferromagnetic"}, "notes_on_the_results": {"notes": ["Within 1.5 eV of the Fermi level the density of states, per eV and atom and averaged over about 0.1 eV, is highest (1.63) at +1.15 eV. Within 1.5 eV of the Fermi level it is lowest (0.29) at −0.05 eV.", "The remaining notes are on the crystal's structure and ground state.", "DFT often gives a metal weak moments that the real one lacks, so this one's may not be real."]}, "run_times": {"this_property": ["Our DFT code, r²SCAN single point with density of states, 4 runs (22 atoms, 90 k-points, 352-point k-mesh for the density of states, spin-polarised): 7.7 to 20 min each on 16 vCPUs (AMD EPYC), summing to 59 min.", "Of these, the runs added for the analysis of the shells (methods run: r²SCAN) used 8.4 vCPU-hours.", "Of these, the runs added for the analysis of the Fermi level (methods run: r²SCAN) used 7.5 vCPU-hours.", "A calculation may also rest on runs that weren't added for it."]}}